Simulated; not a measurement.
{"formula": "Cu2ScGaO4", "space_group": "P-3m1", "property": "point defect", "of": {"defect": "F on O's site", "site": ["O", "2d", "1/3", "2/3", 0.0937]}, "method": {"name": "HSE06 supercell at one k-point, with the atoms held where r²SCAN left them after a search in PBEsol, and corrected for its size", "program": "VASP 6.6.1, with our DFT code for the band gap and the permittivities, and pydefect 0.10.1 for the correction"}, "notes": ["Charges from +1 to −1 were calculated, in a supercell of 96 atoms whose images lie 10.7 Å apart. There, at one mean-value k-point, away from Γ, VASP relaxed eleven defect structures with PBEsol, and then, with r²SCAN, the best at each charge that the defect held. A relaxation stops, often at its first step in the second functional, once it is predicted to gain under 4 meV more in the first or 8 meV in the second, and that gain is counted. One that runs out of steps may have up to 50 meV left. The size correction (after Kumagai and Oba) uses a static permittivity of 7.4 to 13.1 by axis. Of two sites it is on the one that is lowest at a charge of +1, by 0.26 eV in PBEsol. Its other charges were started only there, and on another site its levels may differ.", "Only the nearest neighbours are listed, so longer bonds may be left out.", "The remaining notes are on the crystal's structure and ground state.", "r²SCAN binds monovalent Cu in oxides too weakly against divalent Cu and the metal, by about 0.1 eV for each Cu atom in our test against measurement. So it makes Cu₂O unstable against CuO and Cu, though the real one is stable.", "r²SCAN puts Cu's and Ag's filled d levels too high, so such a compound's gap is typically 0.8 to 1.5 eV too narrow, and can close."], "caution": "Some of these results are doubtful; see the notes after them.", "structure": {"cell": {"a": 3.092, "c": 11.411}, "sites": [["Cu", "2d", "1/3", "2/3", 0.2538], ["Sc", "1a", 0, 0, 0], ["Ga", "1b", 0, 0, 0.5], ["O", "2d", "1/3", "2/3", 0.0937], ["O", "2d", "1/3", "2/3", 0.4154]], "relaxed_in": "r²SCAN", "starting_structure": "a calculated one from the Open Quantum Materials Database"}, "values": {"host_band_gap_eV": 2.52, "stable_charges": [1, 0], "transition_levels": [{"charges": "+1/0", "above_valence_band_eV": 2.46, "below_conduction_band_eV": 0.06, "kind": "shallow donor"}]}, "ground_state": {"method": "r²SCAN", "program": "our DFT code", "energy_above_hull_meV_per_atom": 38, "magnetic_order": "none"}, "notes_on_the_results": {"notes": ["VASP then ran HSE06 on two of the defect's structures and on the perfect cell, with the atoms held. Those are the states that were stable in r²SCAN or might become so, and the hybrid hasn't tested any other charge. The valence-band top is the perfect cell's highest level, moved by r²SCAN's step from its k-point to the true top, and the gap of 2.5 eV is HSE06's by our DFT code.", "As the Fermi level rises through the gap, the defect's charge goes from +1 to 0. (+1/0) is shallow: no deeper state of its electron was found, and a hydrogen-like model with a calculated band mass of 0.5 free-electron masses binds it by roughly 0.058 eV. No negative state was found to be stable in the gap.", "Counting from the valence-band top, the study from r²SCAN's energies, in the same gap, has (+1/0) shallow, about 0.058 eV from the conduction-band bottom by a hydrogen-like model.", "At a charge of +1, it has 1 Cu at 1.91 Å and 3 Sc at 2.22 Å, where O had 1 Cu at 1.83 Å and 3 Sc at 2.08 Å.", "In HSE06 some of the charge is in a band at a charge of 0, so that state is left out.", "At a charge of −1 the extra electrons spread widely from each of the search's usual starting structures that settled in PBEsol, whose conduction band lies too low. So four distorted starting structures were relaxed again at a k-point where that band lies 0.72 eV higher. None gave a settled structure with those electrons localised in the gap. A DX centre isn't ruled out.", "These further numbers aren't settled. A state at a charge of 0 isn't counted, since some of the charge is in a band. If it is counted, then by HSE06's own states, at +1 and 0, (+1/0) lies 0.18 eV inside the conduction band. The energy of so spread an electron depends on the cell. At its one k-point, the perfect crystal's lowest empty level lies 0.44 eV above the conduction-band bottom, and the electron gains up to 0.12 eV by exchange with itself.", "A shallow level's depth isn't the hybrid's own, since the model takes its mass and permittivity from the study in r²SCAN. HSE06 often makes so wide a gap too narrow, by a few tenths of an eV or, in the widest, by over 2 eV, so levels may lie further from one edge or both than is given, and one just inside the true gap may be missed."], "on_the_method": {"known_error": "Twenty donors' levels were 0.13 eV from measured ones on average, but the eight deeper than 0.1 eV were 0.3 off and the worst 1.2."}}, "run_times": {"this_property": ["Our DFT code, r²SCAN single point (8 atoms, 144 k-points): 5 s on 4 vCPUs (AMD EPYC).", "Our DFT code, HSE06 single point with band energies (8 atoms, 225 k-points, bands at 3 k-points): 69 s on 16 vCPUs (AMD EPYC).", "Our DFT code, r²SCAN single point with band energies (8 atoms, 225 k-points, bands at 4 k-points): 9 s on 4 vCPUs (AMD EPYC).", "Our DFT code, r²SCAN DFPT Γ-point phonons, permittivity and Born charges with their ground state (8 atoms, 225 k-points, further k-points of its own for the field's response): 17 s on 16 vCPUs (AMD EPYC).", "pydefect, finite-size charge corrections, 11 runs: 2 to 3 s each on 4 vCPUs, summing to 28 s.", "Its runs, timed or not, include those on the perfect crystal, and the semilocal search for the defect's structures."]}}